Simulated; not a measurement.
{"formula": "Zn2BeWN4", "space_group": "Pmn2_1", "property": "orbital make-up of the electronic states", "method": {"name": "r²SCAN, with Löwdin's projections of the states", "program": "our DFT code", "known_error": "In our tests on 61 crystals, our DFT code and VASP agreed within 0.05 eV on a centre and 1 point on a share nine times in ten, but another choice of orbitals often changes a share by 10 to 60% of itself, and typically moves a centre by 0.1 eV, or by 0.3 for an early metal's d and 0.7 for a metal's p."}, "notes": ["Our DFT code projects the states on free atoms' orbitals, made orthogonal by Löwdin's method, and our own script averages over energy, so counts and shares are approximate.", "A shell's centre is the mean energy of the middle 80% of its filled states, over all its element's atoms, and its marks are the means around their 10% and 90% points. Its count includes its share of the bonds, so a formally empty shell has one too.", "What a shell has below the lowest energy that is counted, as in the 2s bands of N, O and F, is left out, so its count can be short.", "In our tests against measurement (in arXiv:1505.05245 and arXiv:2007.11150), r²SCAN put the d states of Zn and Cd 1.6 to 3.2 eV too high.", "Energies are from the valence-band top, and states are counted down to −12 eV, or −17 for Zn 3d. A shell may have gaps between its marks, so its centre is a mean and needn't be a level. Weight in a distant band can pull a mark far out, and the centre too.", "The shares of the highest filled and the lowest empty state are means over any states that are degenerate with them. Those within 0.3 eV can differ, since a flatter band nearby can outweigh that state.", "The rest of the states lies in shells that aren't named, such as most elements' outer s, or in no orbital, as between the atoms. Most metals' empty p shells aren't projected on, so their neighbours' counts and shares take in part of that weight.", "These states are calculated without spin–orbit coupling, which would split W 5d.", "The remaining notes are on the crystal's structure and ground state.", "The gap in r²SCAN is typically 20 to 30% too narrow, by our tests."], "structure": {"cell": {"a": 6.227, "b": 5.519, "c": 5.113}, "sites": [["Zn", "4b", 0.2491, 0.1674, 0], ["Be", "2a", 0, 0.6695, 0], ["W", "2a", 0, 0.3429, 0.5023], ["N", "2a", 0, 0.3729, 0.1408], ["N", "2a", 0, 0.648, 0.6539], ["N", "4b", 0.2435, 0.8159, 0.1016]], "relaxed_in": "r²SCAN", "starting_structure": "a calculated one from the Alexandria database"}, "values": {"filled_shells": {"Zn 3d": {"electrons_per_atom": 9.9, "centre_eV": -5.46, "lower_mark_eV": -6.1, "upper_mark_eV": -3.5}, "W 5d": {"electrons_per_atom": 3.5, "centre_eV": -3.85, "lower_mark_eV": -6.1, "upper_mark_eV": -1.5}, "N 2p": {"electrons_per_atom": 4.4, "centre_eV": -2.82, "lower_mark_eV": -5.9, "upper_mark_eV": -0.6}}, "shares_within_0.3_eV_of_the_valence_band_top_percent": {"N 2p": 84, "Zn 3d": 9, "W 5d": 2, "the rest": 5}, "shares_within_0.3_eV_of_the_conduction_band_bottom_percent": {"W 5d": 58, "N 2p": 21, "Zn 3d": 1, "the rest": 20}, "shares_of_the_highest_filled_state_percent": {"N 2p": 87, "Zn 3d": 9, "W 5d": 1, "the rest": 4}, "shares_of_the_lowest_empty_state_percent": {"W 5d": 61, "N 2p": 14, "the rest": 25}}, "ground_state": {"method": "r²SCAN", "program": "our DFT code", "energy_above_hull_meV_per_atom": 23, "magnetic_order": "none"}, "run_times": {"this_property": ["Our DFT code, r²SCAN single point with density of states (16 atoms, 100 k-points, 990-point k-mesh for the density of states): 44 s on 16 vCPUs (Intel Xeon)."]}}